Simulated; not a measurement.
{"title": "Diffusion of Ag through WC, by C vacancies", "series": ["Ag in conducting carbides, on a non-metal's site", "Guests in WC, on the C site"], "method": "Plane-wave PAW DFT in our DFT code, in a neutral periodic cell of the ideal crystal, of fixed size, at 0 K, with no zero-point energy or spin–orbit coupling. The learned potential PET-OMat-S 1.0 proposed starting structures, and gives none of the values. r²SCAN relaxed them with quicker settings: a 2×2×2 k-mesh, a smearing of 0.2 eV, coarser grids, larger cores for a host's late metals, and plane waves that fade out around 390 eV. r²SCAN's energies are single points at those structures, on a 6×6×6 mesh (interpolated from a coarser one) with that cutoff at 450 eV and a search for lower electronic and magnetic states, and are extrapolated from a smearing of 0.1 eV to none. PBEsol, RPBE and optB86b-vdW gave single points on the coarse mesh, with spin only where r²SCAN has moments and with those structures stretched to each one's own lattice, and take r²SCAN's correction for the mesh. HSE06 did likewise at r²SCAN's lattice, for r²SCAN's lowest form and highest saddle alone, though a hybrid on so coarse a mesh is unreliable in a conductor.", "search": "The potential found 9 forms and tried 54 paths between them. r²SCAN then made 9 relaxations, screened the saddles that could matter by single points, and made 5 climbing-image elastic bands, from bent starts. No saddle's vibrations were calculated. The search allows one vacancy, within 5.2 Å of the guest, and at most one host atom on a wrong site, so it leaves out clusters of vacancies. This is diffusion through the perfect lattice, while in a real film grain boundaries are often much faster.", "definitions": "The migration barrier is the highest saddle of the lowest path found on which the guest can travel without end, over the defect's lowest form. The pair has to travel as a whole, so the vacancy must also get round the guest, or leave it and come back. A binding energy is positive where the two attract. The activation energies are the highest saddle over the lone guest on its site, with and without the cost of making the vacancy, and hold at low temperature while few guests are paired. But where a vacancy costs less than the binding energy, most guests on these sites are paired in equilibrium, so the one with equilibrium vacancies counts from the pair, and equals the migration barrier. Clusters aren't allowed for. A guest that prefers another sort of site has to pay that difference too. A removed host atom goes to a reservoir at either of two limits. Each is where the host meets that pure element (body-centred cubic W; diamond) or, if that comes first, where the other element's vacancies cost nothing. Each method has its own limits, which are named as in r²SCAN. These are outer bounds, which ignore antisites, the host's other compounds and any that the guest would form. A relaxation volume is by how much the defect would swell the crystal at a fixed shape (which the bulk modulus also assumes), and directions are on the conventional cell's three axes.", "known_errors": "Against measurements, the main method's activation energies with equilibrium vacancies, taken at a pure element's chemical potential or midway between the two and not at these records' narrower limits, were 51% off on average (2.25 eV, and at worst 101% too high, for Mo in MoSi₂) for 10 cases in TiC, ZrC, NbC, NiAl, MoSi₂, TiSi₂, CoSi₂ and TiN, and 9 were too high. That misses our mark for the values. The other functionals erred alike. The cell's size and the search's limits explain a part. The rest, which wasn't tested, is probably that real samples are off stoichiometry, and diffuse by clusters of defects or along boundaries. So diffusion in a real film may be many decades faster. The barrier wasn't checked apart from the other terms. In tests, a final mesh 1.6 times as dense moved 9 barriers by 0.01 eV on average (0.4% of their size, and 0.03 eV at most), and 21 vacancies' formation energies by 0.03 eV on average (1.4% of their size, and 0.13 eV at most). Cells of twice the size moved 14 barriers by 0.09 eV on average (3.0% of their size, and 0.39 eV at most), and 12 vacancies' formation energies by 0.07 eV on average (2.3% of their size, and 0.29 eV at most). VASP in our DFT code's place moved 7 barriers by 0.01 eV on average (0.3% of their size, and 0.02 eV at most), and 4 vacancies' formation energies by 0.01 eV on average (0.3% of their size, and 0.02 eV at most). The search can miss a lower path or form. Of 53 routes that a test searched again, twice as hard and with other potentials, 4 ended with a saddle or a resting form over 0.1 eV lower, and 2 with one that much higher, by up to 23% of the barrier. Binding energies are less sure in proportion. The denser mesh moved 7 of them by 0.03 eV on average (9% of their size, and 0.06 eV at most), and the larger cells moved 10 by 0.04 eV (10%, and 0.14 eV at most).", "doubts": ["Some of these results are doubtful; see the notes after them."], "host": {"name": "WC", "structure": "WC type", "space_group": "P-6m2 (187)", "r²SCAN lattice constants, Å": [2.913, 2.913, 2.836], "r²SCAN bulk modulus, GPa": 404, "supercell": "128 sites, at least 11.34 Å from their images", "formation energy, eV per atom": {"r²SCAN": -0.23, "PBEsol": -0.25, "RPBE": -0.2, "optB86b-vdW": -0.25}, "r²SCAN mean Bader charges, e": {"W": 1.49, "C": -1.49}, "r²SCAN chemical potentials, in eV from the pure elements'": {"W-rich": {"W": 0.0, "C": -0.46}, "C-rich": {"W": -0.46, "C": 0.0}}}, "values": {"migration barrier, eV": {"r²SCAN": 3.78, "PBEsol": 3.47, "RPBE": 3.41, "optB86b-vdW": 3.49, "HSE06": 4.1}, "vacancy's formation energy, eV": {"against pure C": {"r²SCAN": 2.63, "PBEsol": 2.65, "RPBE": 2.4, "optB86b-vdW": 2.65}, "W-rich": {"r²SCAN": 2.17, "PBEsol": 2.16, "RPBE": 2.0, "optB86b-vdW": 2.16}, "C-rich": {"r²SCAN": 2.63, "PBEsol": 2.65, "RPBE": 2.4, "optB86b-vdW": 2.65}}, "activation energy with equilibrium vacancies, eV": {"W-rich": {"r²SCAN": 5.23, "PBEsol": 4.93, "RPBE": 4.7, "optB86b-vdW": 4.9}, "C-rich": {"r²SCAN": 5.69, "PBEsol": 5.42, "RPBE": 5.11, "optB86b-vdW": 5.39}}, "binding energy of the lowest pair, eV": {"r²SCAN": 0.72, "PBEsol": 0.71, "RPBE": 0.7, "optB86b-vdW": 0.75}, "activation energy at a fixed concentration of vacancies, eV": {"r²SCAN": 3.06, "PBEsol": 2.77, "RPBE": 2.71, "optB86b-vdW": 2.74}, "r²SCAN binding energy of a pair 5.05 Å apart, partly with the quicker settings, eV": -0.05, "the path's highest hop that moves the guest": {"in which": "the guest moves 2.67 Å", "its top over the lowest pair, eV": {"r²SCAN": 1.65, "PBEsol": 1.63, "RPBE": 1.53, "optB86b-vdW": 1.66}}, "directions": "That barrier is for travel within the (0 0 1) plane or any equivalent. A vacancy that goes further than 5.2 Å from the guest wasn't tried, and might open more directions at that barrier.", "migration barrier in all three dimensions (an upper bound), eV": {"r²SCAN": 5.08, "PBEsol": 5.1, "RPBE": 4.71, "optB86b-vdW": 4.99}, "agreement": "r²SCAN, PBEsol, RPBE and optB86b-vdW put the migration barrier from 3.41 to 3.78 eV, a spread of 10% of r²SCAN's value."}, "rates": {"about": "Each is log₁₀ of a rate in s⁻¹, as ν exp(−E/kT) with that functional's energy. ν is 12 THz, the frequency in a sine-shaped well of the limiting hop's r²SCAN height, length and mass. That leaves out the entropy and the number of equivalent hops, which can add two or more decades, and an error of 0.1 eV is 0.75 decades at 400 °C.", "one pair's passages over the highest saddle": {"100 °C": {"r²SCAN": -37.9, "PBEsol": -33.8, "RPBE": -32.9, "optB86b-vdW": -34.1}, "400 °C": {"r²SCAN": -15.2, "PBEsol": -12.9, "RPBE": -12.4, "optB86b-vdW": -13.0}, "800 °C": {"r²SCAN": -4.6, "PBEsol": -3.2, "RPBE": -2.9, "optB86b-vdW": -3.3}}}, "the lowest form, in r²SCAN": {"form": "The guest is on a site of C, 0.66 Å from its centre. Empty or shared sites: W (1.6 Å from the guest), C (3.5 Å from the guest). An atom of W (2.4 Å from the guest) lies off the sites, 2.14 Å from an atom of C.", "guest's nearest atoms' distances, Å": {"W": [2.38, 2.39, 2.43, 2.46, 2.68, 2.77], "C": [2.5, 2.51, 2.65, 2.87]}, "guest's Bader charge, e": -0.39, "guest's Bader volume, Å³": 13.9, "guest's moment, μB": 0.0, "relaxation volume, Å³": 12.8, "atoms around the guest (x y z from it, Å)": "W 1.22 0.55 -1.97; W -2.05 0.54 1.12; W 1.78 0.39 1.61; W -0.42 -2.17 1.10; C 1.12 2.19 -0.46; C -0.41 -0.38 2.44; C 2.59 -0.35 -0.43; W -1.86 0.51 -1.86; W -0.37 -2.03 -1.84; C -1.85 2.16 -0.40; C 1.06 -2.89 -0.41; W -0.36 2.98 1.01; C -0.37 -0.34 -3.22; C -3.30 -0.34 -0.41; C -1.82 -2.87 -0.40; W 2.54 -2.09 0.97; C 1.06 2.20 2.49"}, "the highest saddle, in r²SCAN": {"on a hop in which": "an atom of C moves 2.95 Å", "that atom's nearest atoms' distances, Å": {"W": [2.06, 2.07, 2.2, 2.24, 2.56, 2.62], "Ag": [2.1]}, "guest's nearest atoms' distances, Å": {"C": [2.1, 2.58], "W": [2.3, 2.39, 2.43, 2.48, 2.48, 2.52]}, "guest's Bader charge, e": -0.39, "guest's Bader volume, Å³": 12.7, "guest's moment, μB": 0.0, "relaxation volume, Å³": 16.0, "atoms around the guest (x y z from it, Å)": "C 1.59 -1.36 -0.16; W -1.71 0.80 1.33; W 1.88 0.76 1.25; W -1.57 0.74 -1.70; W 1.61 0.74 -1.73; W 0.10 -2.14 1.25; W 0.03 -1.89 -1.68; C 0.05 -0.20 2.57; C -1.48 2.39 -0.21; C 1.56 2.35 -0.22; C -2.95 -0.14 -0.21; C 0.03 -0.15 -3.03; C -1.40 -2.70 -0.21; W 0.04 3.18 1.21"}, "path": {"about": "Energies here are r²SCAN's with the quicker settings, over form A, which is the lowest with the final ones. These hops can be repeated without end, and each round advances the guest by 2.52 Å along [1 -1 0] on average.", "forms": {"A": {"energy, eV": 0.0, "form": "The guest is on a site of C, 0.66 Å from its centre. Empty or shared sites: W (1.6 Å from the guest), C (3.5 Å from the guest). An atom of W (2.4 Å from the guest) lies off the sites, 2.14 Å from an atom of C."}, "B": {"energy, eV": 0.43, "form": "The guest is on a site of C, 0.13 Å from its centre. Empty site: C (2.8 Å from the guest)."}, "C": {"energy, eV": 2.77, "form": "The guest is on a site of C, 0.3 Å from its centre. Empty or shared sites: C (2.7 Å from the guest), C (2.7 Å from the guest). An atom of C (3.1 Å from the guest) lies off the sites, 1.59 Å from an atom of C."}}, "hops": [{"from": "B", "to": "C", "in which": "an atom of C moves 1.65 Å", "top, eV": 2.98}, {"from": "C", "to": "B", "in which": "an atom of C moves 1.65 Å", "top, eV": 2.98}, {"from": "B", "to": "B", "in which": "an atom of C moves 2.95 Å", "top, eV": 3.71}, {"from": "B", "to": "B", "in which": "the guest moves 2.67 Å", "top, eV": 1.58}]}, "notes_on_the_results": {"doubts": ["A host atom's hop limits the path, and atoms can take wrong sites well under its top. Cycles with two host atoms on wrong sites weren't tried, so the barrier is an upper bound.", "The host's atoms are arranged otherwise in the lowest pair than round the lone vacancy. The other methods take r²SCAN's choice for each, which may itself make their binding energies differ."]}, "run_times": ["r²SCAN relaxation of the perfect supercell, in our DFT code (128 atoms): 47 s on 16 vCPUs (AMD EPYC).", "r²SCAN single points at the full cutoff, on the fine mesh with a search for lower electronic states, and on the coarse mesh, in our DFT code, 7 runs (127 to 128 atoms): 473 to 905 s each on 16 vCPUs (AMD EPYC, Intel Xeon).", "single points in PBEsol, RPBE, optB86b-vdW, in our DFT code, 4 runs (127 to 128 atoms): 90 to 658 s each on 8 vCPUs (AMD EPYC).", "relaxations of a reference crystal or molecule in each functional, in our DFT code, 8 runs (1 to 8 atoms): 5 to 17 s each on 8 vCPUs (AMD EPYC, Intel Xeon).", "a search for forms and paths with the learned potential PET-OMat-S 1.0, which only proposes structures (127 atoms): 681 s on 8 vCPUs (AMD EPYC).", "a stretch of the search for the lowest path, which is many r²SCAN relaxations and elastic bands, in our DFT code (127 atoms): 2,308 s on 16 vCPUs (Intel Xeon).", "single points in HSE06, in our DFT code (127 atoms): 40 s on one H200.", "a search for single sites' forms with the learned potential PET-OMat-S 1.0, which only proposes structures, 2 runs (127 to 128 atoms): 74 to 397 s each on 4 vCPUs (AMD EPYC).", "r²SCAN relaxations of one site, in our DFT code, 2 runs (127 to 128 atoms): 54 to 85 s each on 8 vCPUs (AMD EPYC, Intel Xeon)."]}